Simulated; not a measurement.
{"material": "amorphous SiO₂/largely crystalline HfO₂ with an oxide layer of 75% Yb and 25% Ba", "family": "dipole layers between amorphous silica and largely crystalline hafnia", "design": {"dopant": "Ba", "codopant": "Yb", "share": 75}, "added_cations_1e14_per_cm2": {"Ba": 1.81, "Yb": 5.44}, "method": "Learned potentials made this structure. NEP89 quenched the two films, and PET-MAD relaxed them, and then, with every mass set to 25 u, melted the middle of the stack at 5000 K, held it at 3200 K for 4.5 ps, cooled it to 1400 K in 9 ps and then to 100 K, and relaxed it. r²SCAN in VASP at 420 eV (PAW, Γ point, dipole correction) then relaxed it for up to 12 steps, towards 0.12 eV/Å. Atoms tagged 0 stayed where the potentials put them, and those tagged 2 moved as one body. A threshold shift is the vacuum step of a blank, which is the same stack with a layer of HfO₂, less this stack's. The learned potential is poor for open 4f shells, so it melted Lu in place of Yb, and only the DFT relaxation tells the two apart. There Yb is trivalent, with its 4f electrons held in the core, so their levels are left out of the gap. Our DFT code has no PAW file of Eu, Gd or Yb with 4f in the core, so VASP calculated these cells. The undoped ones are our DFT code's.", "check_against_measurements": "This method missed its check: for six elements, differences between mean shifts were 0.32 V off, where 0.25 was allowed and predicting no change gives 0.44. That supports a large change's direction, and not its size. The other quantities are unchecked. No measured shift was compared for Ba. No measured shift was compared for Yb.", "limits": "There is no silicon channel, gate metal or fixed charge, and the layer was put at the interface by hand. The potentials have no explicit long-range electrostatics. PET-MAD's energies favour large dipoles more than r²SCAN's do, so it probably exaggerates differences between layers. The slab's free faces can set its gap. The melt's height is fixed by an assumed volume for each oxide, which the added thickness mostly repeats.", "note": "This is one small glass. Its step scatters from glass to glass by 0.6 to 1.2 V, depending on the layer, so only the mean of many is a prediction. A state's shares are of its weight inside VASP's PAW spheres, and another division would give other shares.", "zero_of_the_shifts": "The blank only adds HfO₂ to HfO₂, which should shift nothing, yet its vacuum step lies 0.26 ± 0.05 V from that of the stack with no layer, for an unknown cause. So the zero of these shifts is unsure by about that much, and those from the blank were mostly more negative than the measured ones.", "threshold_shift_of_all_cells_V": {"mean": -0.688, "standard_error": 0.084, "cells": 128, "mean_from_the_stack_with_no_layer": -0.423}, "r2SCAN": {"vacuum_step_hafnia_less_silica_eV": -0.36, "slab_gap_eV": 4.049, "highest_filled_state_shares": {"O": 0.93, "Si": 0.0, "Hf": 0.07, "Yb": 0.0, "Ba": 0.0}, "lowest_empty_state_shares": {"O": 0.29, "Si": 0.02, "Hf": 0.51, "Yb": 0.15, "Ba": 0.02}, "threshold_shift_V": -1.33, "largest_force_left_eV_per_angstrom": 0.246, "dopants": {"Ba": {"effective_coordination_number": 4.27, "oxygen_bond_angstrom": 2.702, "share_of_its_oxygens_on_Si": 0.4, "share_of_its_oxygens_on_Hf": 0.5}, "Yb": {"effective_coordination_number": 5.23, "oxygen_bond_angstrom": 2.211, "share_of_its_oxygens_on_Si": 0.48, "share_of_its_oxygens_on_Hf": 0.48}}, "Si_O_Si_bridges": 44, "oxygens_on_one_Si": 9, "O_O_bonds": 0}, "structure_from_the_learned_potentials": {"cell_angstrom": [10.5, 10.5, 29.0], "elements": "O O O O O O O O O Si O O Si Si O Si Si Si O O O O O O O Si O O O O O Si O O O O O O O O O O Si Si Si O Si O O O Si O O O Si Si O O Si Si Si O Si O Si Si O O Si O Si Si O Hf O O O O O O O Hf Hf O O O Hf Hf O Hf O O O Hf Hf O Hf O O O Hf O O O O O O Hf O O O O Hf O O Hf O Hf Hf O O O O Hf O Hf O O O O O Hf O Hf Hf O Hf Hf O Hf O Hf O O O O Yb Yb Yb O O Yb O Ba Yb O O O O Yb O O Ba", "tags": "1001000100101011101011011101100011011110001100100000001011101111101100002221211212211121211222111111121212112122211111221221121112222212212221221111111111111111111", "positions_angstrom": [[2.068, 2.038, 10.246], [7.977, 2.748, 6.768], [0.426, 9.484, 7.351], [3.49, 2.504, 12.36], [2.584, 2.646, 5.641], [4.185, 0.449, 6.102], [9.515, 9.741, 5.164], [1.648, 5.597, 9.828], [2.039, 4.202, 7.667], [7.746, 1.691, 7.964], [8.584, 10.057, 12.195], [6.371, 1.012, 7.507], [2.712, 0.919, 9.306], [0.568, 9.525, 5.724], [4.91, 4.432, 13.259], [5.323, 5.138, 9.6], [1.66, 6.213, 11.344], [9.56, 9.828, 8.138], [6.707, 10.076, 10.125], [1.297, 8.131, 5.227], [8.573, 6.178, 9.996], [4.338, 0.78, 9.514], [8.597, 4.931, 5.527], [7.676, 7.984, 11.388], [7.498, 2.212, 9.504], [1.959, 2.463, 11.804], [0.085, 3.268, 6.139], [2.583, 4.901, 14.718], [4.21, 6.908, 14.205], [8.351, 9.051, 7.383], [9.152, 0.88, 7.968], [5.559, 10.349, 6.76], [1.077, 2.108, 16.039], [8.132, 6.104, 12.755], [2.138, 6.81, 7.402], [2.12, 10.001, 9.833], [9.326, 9.438, 9.717], [8.808, 2.289, 11.827], [0.278, 6.313, 12.202], [9.245, 4.48, 8.111], [2.243, 1.184, 7.793], [7.773, 6.522, 7.478], [7.478, 6.216, 11.25], [1.876, 10.335, 13.492], [9.147, 3.828, 6.602], [1.614, 5.299, 5.344], [4.829, 3.333, 12.021], [8.038, 7.598, 5.141], [1.598, 0.23, 5.391], [6.657, 4.666, 8.738], [1.607, 3.85, 6.149], [4.051, 5.562, 8.661], [10.165, 6.702, 6.507], [6.602, 9.758, 5.62], [7.473, 2.74, 11.043], [1.216, 6.734, 6.067], [1.05, 3.733, 11.914], [2.949, 9.728, 12.407], [5.209, 9.884, 9.518], [2.69, 1.112, 6.224], [3.628, 5.501, 13.644], [2.011, 7.579, 17.403], [8.066, 9.449, 10.775], [4.411, 8.853, 10.501], [2.847, 9.061, 10.929], [8.066, 5.465, 8.658], [4.741, 3.936, 10.524], [6.14, 2.335, 11.973], [8.619, 6.443, 6.105], [5.19, 9.317, 7.992], [2.451, 5.576, 8.415], [8.099, 9.102, 5.771], [5.543, 3.885, 22.042], [4.074, 7.386, 23.429], [2.778, 2.139, 23.804], [1.411, 5.421, 20.103], [5.22, 9.136, 23.854], [9.304, 5.603, 20.052], [5.133, 8.89, 16.314], [8.073, 3.887, 21.852], [5.148, 1.907, 16.455], [6.66, 5.636, 22.332], [1.409, 2.139, 22.329], [9.52, 9.221, 19.815], [6.6, 3.743, 18.196], [1.772, 0.17, 17.881], [1.411, 9.138, 22.327], [9.05, 7.651, 16.504], [10.472, 2.136, 23.856], [2.759, 0.51, 19.722], [6.994, 0.31, 18.1], [2.779, 9.14, 23.801], [2.777, 5.642, 23.803], [4.074, 0.386, 23.432], [8.06, 3.978, 19.674], [4.284, 4.651, 19.567], [2.541, 3.847, 19.579], [1.296, 1.271, 12.782], [10.047, 5.917, 16.304], [2.755, 0.061, 14.801], [5.808, 9.046, 18.187], [2.824, 7.388, 21.844], [1.793, 9.286, 20.148], [5.218, 5.635, 23.854], [3.601, 2.194, 18.616], [8.028, 5.638, 23.808], [9.348, 3.919, 18.175], [5.626, 1.874, 18.35], [0.293, 3.888, 22.042], [6.924, 9.026, 20.12], [0.294, 7.388, 22.041], [10.472, 9.137, 23.854], [9.324, 7.387, 23.434], [1.625, 2.114, 20.243], [4.592, 10.469, 19.001], [5.523, 5.626, 18.546], [8.866, 1.124, 15.387], [10.14, 0.931, 16.838], [4.072, 3.885, 23.432], [8.074, 0.387, 21.85], [1.666, 4.266, 17.744], [8.03, 2.139, 23.809], [8.075, 7.386, 21.85], [0.148, 5.4, 18.47], [10.104, 9.374, 16.836], [6.661, 2.138, 22.334], [6.89, 5.71, 20.087], [7.497, 7.595, 17.869], [10.019, 7.322, 18.426], [2.823, 0.388, 21.846], [5.546, 0.388, 22.042], [9.326, 0.386, 23.433], [0.295, 0.387, 22.038], [1.409, 5.639, 22.328], [0.936, 8.807, 18.411], [5.22, 2.136, 23.859], [6.662, 9.137, 22.332], [8.237, 0.27, 19.744], [5.548, 7.386, 22.041], [9.324, 3.887, 23.436], [8.029, 9.14, 23.807], [8.45, 7.474, 19.815], [2.821, 3.888, 21.848], [10.471, 5.638, 23.857], [8.357, 8.093, 14.736], [9.725, 3.566, 14.22], [9.431, 7.981, 12.953], [9.599, 1.136, 13.423], [3.013, 1.319, 16.46], [1.951, 7.778, 11.02], [2.948, 5.698, 12.175], [0.773, 4.203, 15.557], [9.52, 1.278, 18.656], [5.711, 8.946, 13.849], [3.828, 7.158, 16.392], [4.686, 7.432, 18.521], [0.445, 9.582, 13.608], [5.177, 5.514, 16.604], [5.926, 6.264, 10.646], [9.592, 4.408, 12.354], [7.048, 2.096, 20.152], [7.559, 4.347, 11.231], [6.804, 3.775, 15.465]]}, "structure_after_r2SCAN": {"cell_angstrom": [10.5, 10.5, 29.0], "elements": "O O O O O O O O O Si O O Si Si O Si Si Si O O O O O O O Si O O O O O Si O O O O O O O O O O Si Si Si O Si O O O Si O O O Si Si O O Si Si Si O Si O Si Si O O Si O Si Si O Hf O O O O O O O Hf Hf O O O Hf Hf O Hf O O O Hf Hf O Hf O O O Hf O O O O O O Hf O O O O Hf O O Hf O Hf Hf O O O O Hf O Hf O O O O O Hf O Hf Hf O Hf Hf O Hf O Hf O O O O Yb Yb Yb O O Yb O Ba Yb O O O O Yb O O Ba", "tags": "1001000100101011101011011101100011011110001100100000001011101111101100002221211212211121211222111111121212112122211111221221121112222212212221221111111111111111111", "positions_angstrom": [[2.106, 2.111, 10.244], [7.977, 2.748, 6.768], [0.426, 9.484, 7.351], [3.617, 2.365, 12.331], [2.584, 2.646, 5.641], [4.185, 0.449, 6.102], [9.515, 9.741, 5.164], [1.633, 5.505, 9.818], [2.039, 4.202, 7.667], [7.746, 1.691, 7.964], [8.648, 10.042, 12.17], [6.371, 1.012, 7.507], [2.724, 0.96, 9.313], [0.568, 9.525, 5.724], [4.984, 4.392, 13.13], [5.322, 5.116, 9.597], [1.703, 6.214, 11.289], [9.56, 9.828, 8.138], [6.716, 10.082, 10.127], [1.297, 8.131, 5.227], [8.583, 6.188, 9.981], [4.352, 0.794, 9.505], [8.597, 4.931, 5.527], [7.674, 7.969, 11.376], [7.489, 2.213, 9.476], [2.063, 2.404, 11.84], [0.085, 3.268, 6.139], [2.728, 4.856, 14.632], [4.329, 6.845, 14.111], [8.351, 9.051, 7.383], [9.152, 0.88, 7.968], [5.559, 10.349, 6.76], [1.051, 1.779, 15.69], [8.248, 6.063, 12.696], [2.138, 6.81, 7.402], [2.116, 10.06, 9.858], [9.324, 9.416, 9.705], [8.934, 2.245, 11.704], [0.347, 6.282, 12.171], [9.245, 4.48, 8.111], [2.243, 1.184, 7.793], [7.773, 6.522, 7.478], [7.5, 6.211, 11.247], [1.955, 10.233, 13.472], [9.147, 3.828, 6.602], [1.614, 5.299, 5.344], [4.912, 3.253, 11.954], [8.038, 7.598, 5.141], [1.598, 0.23, 5.391], [6.657, 4.666, 8.738], [1.607, 3.85, 6.149], [4.051, 5.562, 8.661], [10.165, 6.702, 6.507], [6.602, 9.758, 5.62], [7.555, 2.704, 11.011], [1.216, 6.734, 6.067], [1.187, 3.672, 12.152], [2.963, 9.556, 12.377], [5.221, 9.894, 9.512], [2.69, 1.112, 6.224], [3.738, 5.469, 13.519], [2.085, 7.076, 17.302], [8.072, 9.437, 10.776], [4.409, 8.832, 10.434], [2.849, 9.022, 10.855], [8.066, 5.465, 8.658], [4.773, 3.853, 10.462], [6.241, 2.28, 11.952], [8.619, 6.443, 6.105], [5.19, 9.317, 7.992], [2.451, 5.576, 8.415], [8.099, 9.102, 5.771], [5.808, 3.416, 21.744], [4.339, 6.916, 23.132], [3.043, 1.669, 23.507], [1.712, 4.982, 19.815], [5.485, 8.666, 23.557], [9.612, 5.138, 19.729], [5.135, 8.496, 16.277], [8.338, 3.418, 21.554], [5.287, 1.493, 16.208], [6.925, 5.166, 22.035], [1.674, 1.669, 22.032], [9.718, 8.818, 19.494], [6.942, 3.258, 17.882], [1.915, -0.159, 17.647], [1.675, 8.668, 22.03], [9.185, 7.327, 16.305], [10.736, 1.666, 23.558], [2.98, 0.057, 19.467], [7.165, -0.184, 17.835], [3.044, 8.671, 23.504], [3.042, 5.172, 23.506], [4.338, -0.084, 23.134], [8.439, 3.465, 19.308], [4.605, 4.089, 19.226], [2.821, 3.396, 19.326], [1.411, 1.157, 12.73], [10.257, 5.682, 15.949], [2.955, -0.07, 14.706], [5.938, 8.562, 18.065], [3.088, 6.918, 21.547], [1.986, 8.849, 19.868], [5.483, 5.165, 23.557], [3.841, 1.724, 18.395], [8.293, 5.169, 23.511], [9.706, 3.62, 17.76], [5.863, 1.42, 18.072], [0.558, 3.419, 21.745], [7.161, 8.559, 19.878], [0.559, 6.918, 21.744], [10.737, 8.668, 23.557], [9.589, 6.918, 23.137], [1.874, 1.679, 19.965], [4.829, 10.035, 18.858], [5.834, 5.145, 18.269], [8.852, 0.93, 15.283], [10.181, 0.639, 16.648], [4.337, 3.415, 23.135], [8.339, -0.082, 21.553], [1.969, 3.8, 17.438], [8.295, 1.67, 23.512], [8.34, 6.917, 21.553], [0.503, 5.094, 18.195], [10.183, 9.094, 16.664], [6.926, 1.668, 22.037], [7.213, 5.199, 19.792], [7.646, 7.112, 17.656], [10.184, 6.929, 18.156], [3.088, -0.082, 21.548], [5.81, -0.082, 21.745], [9.591, -0.084, 23.136], [0.56, -0.082, 21.741], [1.674, 5.169, 22.031], [1.052, 8.476, 18.17], [5.485, 1.667, 23.562], [6.926, 8.667, 22.034], [8.403, -0.177, 19.483], [5.812, 6.917, 21.744], [9.588, 3.417, 23.139], [8.294, 8.67, 23.51], [8.672, 6.986, 19.544], [3.086, 3.418, 21.55], [10.736, 5.168, 23.56], [8.427, 7.968, 14.66], [9.682, 3.36, 14.073], [9.46, 7.975, 12.899], [9.706, 1.134, 13.374], [3.055, 1.242, 16.364], [1.938, 7.746, 10.82], [3.027, 5.734, 12.075], [0.871, 3.947, 15.287], [9.584, 1.055, 18.479], [5.516, 9.142, 13.958], [3.935, 6.677, 16.279], [4.899, 6.895, 18.366], [0.501, 9.542, 13.642], [5.406, 5.104, 16.352], [5.937, 6.214, 10.668], [9.656, 4.373, 12.258], [7.236, 1.64, 19.872], [7.624, 4.307, 11.2], [7.002, 3.401, 15.184]]}, "run_times": ["melt and quench of 2 cells with the learned potential PET-MAD, 64 runs (163 atoms): 3,443 to 9,035 s each on 4 vCPUs (AMD EPYC, Intel Xeon).", "r²SCAN relaxation in VASP, 128 runs (163 atoms): 1,469 to 5,126 s each on 16 vCPUs (AMD EPYC, Intel Xeon).", "HSE06 single point in VASP, 4 runs (163 atoms): 1,320 to 2,649 s each on 16 vCPUs (AMD EPYC, Intel Xeon)."]}